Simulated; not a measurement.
{"series": "Ions by the loss of Me from LuMeₙ, in the gas", "what_changes": "the number of Me ligands, n", "about": "These values are gathered from the members' own records, and the series may have further members that aren't given here. A pair of members is compared in the methods that have both. The methods disagree on it if two put it in opposite orders, each by more than any stated margin, and it's otherwise too close to tell if one is within that margin. Signs are counted likewise. A percentage is null where the mean size is within the margin. Agreement between methods doesn't show that they're right.", "quantities": [{"quantity": "the threshold at 0 K of dissociative attachment, with the electron on what is lost, in eV", "methods_and_checks": ["A threshold is the least energy that an electron has to bring for the parts at rest, with no barrier or resonance calculated, and a negative one means that the step gives out energy. Single points in PySCF, in a triple-zeta basis with diffuse functions (quadruple zeta for CCSD(T)), on ωB97X-D3(BJ) structures, with a shared spin–orbit shift and, unless the value is vertical, zero-point energy. A member may never have been made. Each ion has the lowest form that any start reached. Other isomers weren't searched for, and may lie lower. Thresholds of attachment aren't checked against measurements."], "members": [{"member": "e⁻ + LuMe → Lu + CH3⁻", "note": "One determinant may give only part of the spin–orbit lowering of the free Lu, so thresholds that produce it may be too high.", "ωB97M-V": 3.14, "PBE0-D3(BJ)": 3.17, "r²SCAN-D4": 3.05, "B2GP-PLYP-D3(BJ)": 3.26, "CCSD(T)": 3.1}, {"member": "e⁻ + LuMe2 → LuMe + CH3⁻", "ωB97M-V": 2.0, "PBE0-D3(BJ)": 2.27, "r²SCAN-D4": 2.45, "B2GP-PLYP-D3(BJ)": 2.05, "CCSD(T)": 1.91}, {"member": "e⁻ + LuMe3 → LuMe2 + CH3⁻", "ωB97M-V": 2.85, "PBE0-D3(BJ)": 2.78, "r²SCAN-D4": 2.76, "B2GP-PLYP-D3(BJ)": 2.78, "CCSD(T)": 2.74}], "agreement": {"margin": 0.05, "all methods": {"on_each_member's_sign": {"agree": 3, "disagree": 0}, "on_each_pair's_order": {"agree": 3, "disagree": 0}}, "PBE0-D3(BJ) against ωB97M-V": {"on_each_member's_sign": {"agree": 3, "disagree": 0}, "on_each_pair's_order": {"agree": 3, "disagree": 0}, "mean_difference": 0.0767, "mean_absolute_difference_as_percent_of_the_mean_size": 4.6, "mean_absolute_difference_in_changes_between_members_as_percent_of_their_mean_size": 29.8}, "r²SCAN-D4 against ωB97M-V": {"on_each_member's_sign": {"agree": 3, "disagree": 0}, "on_each_pair's_order": {"agree": 3, "disagree": 0}, "mean_difference": 0.09, "mean_absolute_difference_as_percent_of_the_mean_size": 7.9, "mean_absolute_difference_in_changes_between_members_as_percent_of_their_mean_size": 47.4}, "B2GP-PLYP-D3(BJ) against ωB97M-V": {"on_each_member's_sign": {"agree": 3, "disagree": 0}, "on_each_pair's_order": {"agree": 3, "disagree": 0}, "mean_difference": 0.0333, "mean_absolute_difference_as_percent_of_the_mean_size": 3.0, "mean_absolute_difference_in_changes_between_members_as_percent_of_their_mean_size": 16.7}, "CCSD(T) against ωB97M-V": {"on_each_member's_sign": {"agree": 3, "disagree": 0}, "on_each_pair's_order": {"agree": 3, "disagree": 0}, "mean_difference": -0.08, "mean_absolute_difference_as_percent_of_the_mean_size": 3.0, "mean_absolute_difference_in_changes_between_members_as_percent_of_their_mean_size": 6.1}}}, {"quantity": "the threshold at 0 K of dissociative ionisation, in eV", "methods_and_checks": ["A threshold is the least energy that an electron has to bring for the parts at rest, with no barrier or resonance calculated, and a negative one means that the step gives out energy. Single points in PySCF, in a triple-zeta basis with diffuse functions (quadruple zeta for CCSD(T)), on ωB97X-D3(BJ) structures, with a shared spin–orbit shift and, unless the value is vertical, zero-point energy. A member may never have been made. Each ion has the lowest form that any start reached. Other isomers weren't searched for, and may lie lower. The check that follows covers only the members that are marked as within it. On 16 measured thresholds of dissociative ionisation (of halomethanes, three hydrides and three carbonyls), ωB97M-V is off by a mean of 0.25 eV (2.1%), which passes the limit of 3% that was set beforehand, as do its trends."], "members": [{"member": "e⁻ + LuMe → Lu⁺ + CH3 + 2 e⁻", "ωB97M-V": 8.47, "PBE0-D3(BJ)": 8.64, "r²SCAN-D4": 8.8, "B2GP-PLYP-D3(BJ)": 8.36, "CCSD(T)": 8.36}, {"member": "e⁻ + LuMe2 → LuMe⁺ + CH3 + 2 e⁻", "ωB97M-V": 8.65, "PBE0-D3(BJ)": 8.57, "r²SCAN-D4": 8.59, "B2GP-PLYP-D3(BJ)": 8.43, "CCSD(T)": 8.52}, {"member": "e⁻ + LuMe3 → LuMe2⁺ + CH3 + 2 e⁻", "ωB97M-V": 8.82, "PBE0-D3(BJ)": 8.66, "r²SCAN-D4": 8.59, "B2GP-PLYP-D3(BJ)": 8.67, "CCSD(T)": 8.75}], "agreement": {"margin": 0.05, "all methods": {"on_each_member's_sign": {"agree": 3, "disagree": 0}, "on_each_pair's_order": {"agree": 0, "disagree": 2, "too_close_to_tell": 1}}, "PBE0-D3(BJ) against ωB97M-V": {"on_each_member's_sign": {"agree": 3, "disagree": 0}, "on_each_pair's_order": {"agree": 1, "disagree": 1, "too_close_to_tell": 1}, "mean_difference": -0.0233, "mean_absolute_difference_as_percent_of_the_mean_size": 1.6, "mean_absolute_difference_in_changes_between_members_as_percent_of_their_mean_size": 94.3}, "r²SCAN-D4 against ωB97M-V": {"on_each_member's_sign": {"agree": 3, "disagree": 0}, "on_each_pair's_order": {"agree": 0, "disagree": 2, "too_close_to_tell": 1}, "mean_difference": 0.0133, "mean_absolute_difference_as_percent_of_the_mean_size": 2.4, "mean_absolute_difference_in_changes_between_members_as_percent_of_their_mean_size": 160.0}, "B2GP-PLYP-D3(BJ) against ωB97M-V": {"on_each_member's_sign": {"agree": 3, "disagree": 0}, "on_each_pair's_order": {"agree": 3, "disagree": 0}, "mean_difference": -0.16, "mean_absolute_difference_as_percent_of_the_mean_size": 1.9, "mean_absolute_difference_in_changes_between_members_as_percent_of_their_mean_size": 31.4}, "CCSD(T) against ωB97M-V": {"on_each_member's_sign": {"agree": 3, "disagree": 0}, "on_each_pair's_order": {"agree": 3, "disagree": 0}, "mean_difference": -0.103, "mean_absolute_difference_as_percent_of_the_mean_size": 1.2, "mean_absolute_difference_in_changes_between_members_as_percent_of_their_mean_size": 17.1}}}]}